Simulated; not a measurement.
{"material": "amorphous SiO₂/largely crystalline HfO₂ with an oxide layer of 50% Ga and 50% Y", "family": "dipole layers between amorphous silica and largely crystalline hafnia", "design": {"dopant": "Ga", "codopant": "Y", "share": 50}, "added_cations_1e14_per_cm2": {"Ga": 3.63, "Y": 3.63}, "method": "Learned potentials made this structure. NEP89 quenched the two films, and PET-MAD relaxed them, and then, with every mass set to 25 u, melted the middle of the stack at 5000 K, held it at 3200 K for 4.5 ps, cooled it to 1400 K in 9 ps and then to 100 K, and relaxed it. r²SCAN at 500 eV (PAW, Γ point, dipole correction) then relaxed it for up to 12 steps, towards 0.12 eV/Å. Atoms tagged 0 stayed where the potentials put them, and those tagged 2 moved as one body. The undoped stacks' and crystalline oxides' values were calculated beforehand in the DFT code, with the same PAW files. A threshold shift is the vacuum step of a blank, which is the same stack with a layer of HfO₂, less this stack's.", "check_against_measurements": "This method missed its check: for six elements, differences between mean shifts were 0.32 V off, where 0.25 was allowed and predicting no change gives 0.44. That supports a large change's direction, and not its size. The other quantities are unchecked. No measured shift was compared for Ga. Measured with Y alone, in other stacks: −0.14 V for 0.1 nm of its oxide, and −0.22 V for 0.7 nm (Zheng et al., IEEE Transactions on Electron Devices, 2022).", "limits": "There is no silicon channel, gate metal or fixed charge, and the layer was put at the interface by hand. The potentials have no explicit long-range electrostatics. PET-MAD's energies favour large dipoles more than r²SCAN's do, so it probably exaggerates differences between layers. The slab's free faces can set its gap. The melt's height is fixed by an assumed volume for each oxide, which the added thickness mostly repeats.", "note": "This is one small glass. Its step scatters from glass to glass by 0.6 to 1.2 V, depending on the layer, so only the mean of many is a prediction. A state's shares are as the DFT code divides it among the atoms, and another division would give other shares.", "zero_of_the_shifts": "The blank only adds HfO₂ to HfO₂, which should shift nothing, yet its vacuum step lies 0.26 ± 0.05 V from that of the stack with no layer, for an unknown cause. So the zero of these shifts is unsure by about that much, and those from the blank were mostly more negative than the measured ones. This layer's mean shift is negative from the blank and positive from the stack with no layer, so the calculation doesn't show which way it moves a threshold.", "threshold_shift_of_all_cells_V": {"mean": -0.249, "standard_error": 0.071, "cells": 126, "mean_from_the_stack_with_no_layer": 0.009}, "r2SCAN": {"vacuum_step_hafnia_less_silica_eV": -1.366, "slab_gap_eV": 3.946, "highest_filled_state_shares": {"O": 0.94, "Si": 0.0, "Hf": 0.01, "Y": 0.02, "Ga": 0.03}, "lowest_empty_state_shares": {"O": 0.53, "Si": 0.17, "Hf": 0.24, "Y": 0.03, "Ga": 0.03}, "threshold_shift_V": 0.618, "largest_force_left_eV_per_angstrom": 0.084, "dopants": {"Ga": {"effective_coordination_number": 4.06, "oxygen_bond_angstrom": 1.866, "share_of_its_oxygens_on_Si": 0.06, "share_of_its_oxygens_on_Hf": 0.75}, "Y": {"effective_coordination_number": 5.28, "oxygen_bond_angstrom": 2.273, "share_of_its_oxygens_on_Si": 0.25, "share_of_its_oxygens_on_Hf": 0.6}}, "Si_O_Si_bridges": 45, "oxygens_on_one_Si": 6, "O_O_bonds": 0}, "structure_from_the_learned_potentials": {"cell_angstrom": [10.5, 10.5, 29.0], "elements": "O Si Si O Si Si O O O O O O O O Si Si O Si O O Si O Si O O O O O O O O O Si Si Si Si O Si O O O O O O O O O Si Si Si O O Si O Si Si Si O O Si O Si O O O O O O O O Si O O O O Hf O Hf Hf O O Hf O O Hf O O O O O O O O O Hf O O O O Hf Hf O Hf Hf Hf O O Hf O Hf O O Hf Hf Hf O Hf O Hf Hf O Hf O O O O O O O O O O O O Hf O O Hf O O Hf Hf O O Y O O O O O O Y Ga Ga Ga O O O O O Y Y Ga O", "tags": "00111101010010011110101010000111100000111001111110000100010111100000100121211221211121122222111212121221122221222221121211111112212111122221121211111111111111111111", "positions_angstrom": [[3.792, 8.636, 7.768], [7.759, 6.128, 6.035], [9.185, 1.072, 9.438], [5.373, 9.008, 12.688], [10.451, 8.74, 8.988], [1.958, 9.524, 11.15], [2.529, 9.743, 5.839], [4.175, 5.07, 9.968], [0.84, 8.974, 7.642], [9.614, 7.384, 9.014], [9.82, 1.981, 8.171], [0.315, 0.647, 6.151], [0.951, 8.665, 10.253], [5.934, 2.507, 5.745], [5.158, 8.145, 8.51], [6.576, 3.082, 11.757], [8.193, 6.214, 12.125], [3.151, 1.112, 9.217], [5.848, 2.673, 10.338], [5.305, 6.587, 8.127], [0.149, 1.276, 12.192], [7.894, 6.068, 7.646], [4.31, 5.04, 11.586], [7.062, 10.428, 5.699], [8.1, 3.564, 11.77], [6.581, 5.103, 5.587], [7.075, 1.338, 7.897], [5.059, 8.904, 5.462], [7.426, 7.683, 5.626], [5.009, 8.316, 10.118], [1.07, 10.433, 12.168], [7.629, 1.07, 10.062], [8.943, 4.948, 11.502], [0.003, 4.905, 6.174], [1.467, 10.311, 6.924], [2.9, 5.617, 5.968], [6.392, 8.9, 7.767], [5.436, 4.038, 6.052], [5.597, 4.28, 12.201], [3.023, 4.158, 12.126], [10.444, 4.751, 12.026], [0.161, 3.307, 6.021], [8.515, 2.015, 5.848], [4.457, 6.558, 12.086], [3.859, 1.603, 12.638], [10.099, 1.538, 10.704], [2.758, 2.322, 10.25], [7.976, 1.664, 13.948], [6.208, 1.556, 9.222], [7.073, 1.446, 6.278], [10.377, 5.223, 7.773], [4.625, 1.343, 8.476], [3.629, 8.592, 6.132], [8.827, 4.988, 9.883], [6.535, 8.962, 6.128], [9.963, 1.967, 6.551], [4.356, 5.309, 8.392], [1.284, 2.435, 12.595], [9.2, 5.596, 5.453], [2.82, 2.53, 11.879], [3.006, 10.327, 10.199], [4.512, 8.131, 11.68], [9.466, 10.015, 9.1], [1.372, 5.433, 5.5], [4.016, 4.548, 5.381], [2.956, 5.472, 7.594], [5.168, 4.098, 7.668], [2.117, 0.875, 7.998], [7.402, 0.442, 14.806], [3.246, 7.139, 5.56], [9.157, 5.873, 8.626], [6.689, 1.862, 12.867], [4.299, 7.451, 23.619], [0.344, 3.68, 15.527], [0.802, 10.265, 23.574], [7.876, 7.987, 18.319], [7.828, 6.463, 19.767], [0.801, 3.646, 22.084], [4.302, 8.897, 22.097], [9.046, 1.552, 18.453], [6.053, 5.06, 21.602], [2.49, 5.221, 19.397], [0.603, 0.723, 16.311], [9.558, 6.686, 17.857], [4.3, 3.645, 22.086], [3.363, 10.001, 14.993], [6.058, 3.884, 17.947], [6.053, 10.31, 21.612], [0.8, 5.011, 23.559], [7.798, 10.265, 23.573], [7.803, 5.012, 23.559], [2.551, 5.059, 21.603], [7.791, 3.864, 19.971], [0.966, 1.154, 19.388], [2.607, 0.023, 19.465], [7.798, 2.207, 23.615], [2.517, 6.662, 17.808], [7.798, 7.452, 23.617], [2.273, 5.862, 14.151], [6.05, 6.307, 23.189], [8.968, 4.545, 15.722], [4.299, 2.205, 23.617], [0.801, 8.899, 22.099], [9.58, 5.282, 19.44], [5.9, 10.404, 19.546], [2.551, 2.53, 21.802], [9.551, 7.784, 21.807], [7.801, 8.898, 22.098], [9.549, 10.311, 21.617], [6.113, 5.28, 19.456], [6.05, 7.784, 21.806], [2.55, 10.312, 21.615], [9.55, 6.306, 23.189], [9.549, 1.064, 23.198], [2.55, 6.307, 23.189], [0.885, 9.131, 19.886], [0.812, 7.85, 18.1], [0.801, 2.207, 23.614], [9.76, 0.058, 19.511], [6.05, 1.06, 23.196], [2.658, 9.218, 17.856], [0.959, 4.564, 13.75], [4.356, 3.891, 19.989], [4.227, 9.096, 19.945], [0.696, 3.935, 19.801], [6.234, 6.596, 17.819], [7.821, 9.461, 19.914], [9.55, 2.532, 21.803], [4.305, 10.263, 23.571], [2.926, 8.542, 12.001], [4.302, 5.011, 23.559], [4.615, 7.526, 16.019], [9.081, 4.051, 17.699], [4.235, 1.184, 19.859], [4.309, 7.773, 18.134], [9.551, 5.059, 21.601], [6.049, 2.532, 21.803], [7.799, 3.646, 22.084], [2.551, 7.785, 21.807], [2.712, 3.8, 17.983], [4.4, 2.631, 18.41], [2.55, 1.062, 23.197], [9.588, 9.245, 17.995], [0.801, 7.451, 23.618], [2.673, 7.747, 14.956], [5.968, 9.064, 18.121], [8.156, 3.025, 14.8], [0.919, 8.36, 16.084], [0.803, 6.422, 19.649], [7.718, 8.297, 16.322], [9.213, 8.555, 13.867], [0.727, 2.567, 17.616], [6.388, 7.056, 15.955], [7.664, 2.781, 18.428], [8.646, 6.906, 13.731], [7.463, 5.922, 15.015], [6.283, 1.475, 18.392], [9.956, 5.746, 14.446], [3.067, 1.242, 17.579], [9.444, 1.259, 13.279], [9.392, 9.631, 15.61], [5.108, 0.254, 13.833], [2.27, 10.5, 16.358], [4.338, 6.354, 19.567]]}, "structure_after_r2SCAN": {"cell_angstrom": [10.5, 10.5, 29.0], "elements": "O Si Si O Si Si O O O O O O O O Si Si O Si O O Si O Si O O O O O O O O O Si Si Si Si O Si O O O O O O O O O Si Si Si O O Si O Si Si Si O O Si O Si O O O O O O O O Si O O O O Hf O Hf Hf O O Hf O O Hf O O O O O O O O O Hf O O O O Hf Hf O Hf Hf Hf O O Hf O Hf O O Hf Hf Hf O Hf O Hf Hf O Hf O O O O O O O O O O O O Hf O O Hf O O Hf Hf O O Y O O O O O O Y Ga Ga Ga O O O O O Y Y Ga O", "tags": "00111101010010011110101010000111100000111001111110000100010111100000100121211221211121122222111212121221122221222221121211111112212111122221121211111111111111111111", "positions_angstrom": [[3.792, 8.636, 7.768], [7.759, 6.128, 6.035], [9.173, 1.068, 9.427], [5.407, 9.044, 12.654], [10.443, 8.747, 8.99], [1.952, 9.587, 11.147], [2.529, 9.743, 5.839], [4.171, 5.099, 9.963], [0.84, 8.974, 7.642], [9.644, 7.361, 9.059], [9.82, 1.981, 8.171], [0.315, 0.647, 6.151], [0.95, 8.724, 10.256], [5.934, 2.507, 5.745], [5.158, 8.145, 8.51], [6.575, 3.172, 11.715], [8.228, 6.312, 11.786], [3.153, 1.139, 9.201], [5.865, 2.749, 10.293], [5.305, 6.587, 8.127], [0.155, 1.331, 12.174], [7.894, 6.068, 7.646], [4.306, 5.097, 11.572], [7.062, 10.428, 5.699], [8.105, 3.631, 11.772], [6.581, 5.103, 5.587], [7.075, 1.338, 7.897], [5.059, 8.904, 5.462], [7.426, 7.683, 5.626], [5.012, 8.364, 10.102], [1.083, 10.479, 12.194], [7.621, 1.102, 10.062], [8.952, 4.962, 11.341], [0.003, 4.905, 6.174], [1.467, 10.311, 6.924], [2.9, 5.617, 5.968], [6.392, 8.9, 7.767], [5.436, 4.038, 6.052], [5.599, 4.359, 12.184], [3.018, 4.203, 12.078], [10.48, 4.786, 11.771], [0.161, 3.307, 6.021], [8.515, 2.015, 5.848], [4.453, 6.618, 12.065], [3.918, 1.682, 12.525], [10.111, 1.521, 10.679], [2.739, 2.374, 10.185], [7.989, 1.89, 13.918], [6.209, 1.59, 9.215], [7.073, 1.446, 6.278], [10.377, 5.223, 7.773], [4.625, 1.343, 8.476], [3.629, 8.592, 6.132], [8.76, 4.844, 9.742], [6.535, 8.962, 6.128], [9.963, 1.967, 6.551], [4.356, 5.309, 8.392], [1.304, 2.485, 12.527], [9.2, 5.596, 5.453], [2.831, 2.579, 11.809], [3.019, 10.373, 10.216], [4.539, 8.182, 11.649], [9.435, 10.007, 9.077], [1.372, 5.433, 5.5], [4.016, 4.548, 5.381], [2.956, 5.472, 7.594], [5.168, 4.098, 7.668], [2.117, 0.875, 7.998], [7.424, 0.641, 14.757], [3.246, 7.139, 5.56], [9.157, 5.873, 8.626], [6.691, 1.97, 12.826], [4.226, 7.517, 23.117], [0.342, 3.928, 15.29], [0.729, 10.331, 23.072], [7.752, 8.046, 17.796], [7.786, 6.513, 19.217], [0.728, 3.711, 21.582], [4.229, 8.963, 21.595], [8.851, 1.488, 18.02], [5.98, 5.126, 21.1], [2.412, 5.304, 18.904], [0.485, 0.817, 15.913], [9.452, 6.545, 17.126], [4.228, 3.71, 21.584], [3.351, 10.168, 14.674], [5.978, 3.942, 17.45], [5.98, 10.376, 21.11], [0.727, 5.077, 23.057], [7.726, 10.33, 23.071], [7.73, 5.078, 23.057], [2.478, 5.125, 21.101], [7.675, 3.898, 19.478], [0.847, 1.196, 18.957], [2.51, 0.099, 18.993], [7.726, 2.273, 23.113], [2.457, 6.732, 17.336], [7.726, 7.518, 23.116], [2.302, 5.97, 13.894], [5.977, 6.373, 22.687], [9.018, 4.928, 15.518], [4.226, 2.271, 23.115], [0.728, 8.964, 21.597], [9.491, 5.291, 18.95], [5.822, 10.474, 19.046], [2.479, 2.596, 21.3], [9.478, 7.85, 21.305], [7.728, 8.964, 21.596], [9.477, 10.377, 21.115], [6.034, 5.331, 18.95], [5.977, 7.85, 21.304], [2.477, 10.377, 21.113], [9.477, 6.371, 22.687], [9.476, 1.129, 22.696], [2.478, 6.372, 22.687], [0.829, 9.161, 19.381], [0.753, 7.902, 17.549], [0.728, 2.273, 23.112], [9.672, 0.055, 19.024], [5.977, 1.125, 22.694], [2.56, 9.281, 17.384], [0.975, 4.696, 13.515], [4.289, 3.968, 19.492], [4.157, 9.172, 19.437], [0.65, 3.995, 19.348], [6.142, 6.648, 17.302], [7.733, 9.489, 19.415], [9.477, 2.598, 21.302], [4.232, 10.329, 23.069], [2.933, 8.586, 11.99], [4.229, 5.076, 23.057], [4.533, 7.651, 15.541], [9.072, 3.988, 17.353], [4.161, 1.254, 19.382], [4.223, 7.842, 17.65], [9.479, 5.125, 21.1], [5.976, 2.597, 21.301], [7.726, 3.712, 21.583], [2.478, 7.851, 21.305], [2.639, 3.895, 17.515], [4.309, 2.696, 17.94], [2.478, 1.128, 22.695], [9.515, 9.183, 17.522], [0.728, 7.517, 23.116], [2.645, 7.944, 14.415], [5.896, 9.121, 17.631], [8.159, 3.261, 14.72], [0.878, 8.5, 15.578], [0.656, 6.477, 19.069], [7.611, 8.414, 15.824], [9.158, 8.763, 13.388], [0.663, 2.658, 17.209], [6.286, 7.164, 15.434], [7.566, 2.804, 17.903], [8.651, 7.087, 13.353], [7.46, 6.077, 14.58], [6.146, 1.522, 17.844], [9.991, 5.965, 14.088], [2.915, 1.338, 17.16], [9.451, 1.387, 13.262], [9.322, 9.777, 15.179], [5.188, 0.347, 13.743], [2.14, 10.588, 15.936], [4.274, 6.426, 19.078]]}, "run_times": ["melt and quench of 2 cells with the learned potential PET-MAD, 64 runs (164 atoms): 1,965 to 5,488 s each on 4 vCPUs (AMD EPYC, Intel Xeon).", "r²SCAN relaxation, 127 runs (164 atoms): 103 to 983 s each on 16 vCPUs (AMD EPYC, Intel Xeon).", "HSE06 single point, 4 runs (164 atoms): 441 to 606 s each on 16 vCPUs (AMD EPYC)."]}